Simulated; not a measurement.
{"formula": "FeIr3", "space_group": "Pmmm", "property": "Mössbauer parameters", "of": {"nucleus": "193Ir"}, "method": {"name": "r²SCAN", "program": "dft", "known_error": "These runs use the DFT code's usual PAW data, as the ground state did."}, "notes": ["The hyperfine field rests on the calculated magnetic order, leaves out its orbital and dipolar parts, which can be as large, and isn't given as a value. It has hardly been tested at this nucleus, and may be several times off.", "Spin–orbit coupling is left out, which can move the gradients at and beside Ir. In our tests it moved some heavy elements' by next to nothing, and Bi's in Bi₂Se₃ by over half.", "The gradients are those of the magnetic state, whose order, uneven filling of the orbitals or slight distortion can give a site a gradient or an asymmetry that the structure's symmetry forbids.", "The line was fitted to shifts from −2.26 to +0.26 mm/s, so one outside that range may be further off.", "The remaining notes are on the crystal's structure and ground state.", "r²SCAN puts the magnetic metals Cr, Fe and Co too low in energy beside many of their compounds, so one that has been made can seem unstable, most of all where that element is among its competing phases.", "r²SCAN can give a metal moments that are too large, or that the real one lacks, and can choose the wrong order."], "values": {"sites": {"Ir1": {"isomer_shift_mm_per_s": 0.29, "quadrupole_splitting_mm_per_s": -0.47, "Vzz_1e21_V_per_m2": -3.07, "asymmetry": 0.03, "Vzz_axis": "along c (towards a neighbouring Fe)", "contact_hyperfine_field_T": null}, "Ir2": {"isomer_shift_mm_per_s": 0.32, "quadrupole_splitting_mm_per_s": 0.74, "Vzz_1e21_V_per_m2": 4.71, "asymmetry": 0.34, "Vzz_axis": "along b", "contact_hyperfine_field_T": null}}, "mean_isomer_shift_mm_per_s": 0.31}, "structure": {"cell": {"a": 2.719, "b": 3.764, "c": 5.378}, "sites": [["Fe", "1a", 0, 0, 0], ["Ir", "1c", 0, 0, 0.5], ["Ir", "2t", 0.5, 0.5, 0.2455]], "relaxed_in": "r²SCAN", "starting_structure": "a calculated one from the Alexandria database"}, "ground_state": {"method": "r²SCAN", "program": "dft", "energy_above_hull_meV_per_atom": 51, "magnetic_order": "antiferromagnetic"}, "notes_on_the_results": {"notes": ["The parameters are for atoms at rest. Velocities are for the γ ray of 73 keV. The splitting has the sign of eQVzz, for the ground level's tabulated quadrupole moment Q of +751 mb (Stone, IAEA, INDC(NDS)-0833, 2021). A site's number counts its element's sites in the structure's order.", "At Ir1 the calculation gives a contact hyperfine field of zero.", "At Ir2 the calculation gives a contact hyperfine field of size 45.1 T.", "By Löwdin's projections in the DFT code, Ir1's d orbitals hold 7.88 electrons, and dxy + dx²−y² − (dxz + dyz)/2 − dz² is −0.12, with z along the axis of Vzz; Ir2's d orbitals hold 7.96 electrons, and dxy + dx²−y² − (dxz + dyz)/2 − dz² is −0.04, with z along the axis of Vzz. These counts move charge from anions to cations, so they compare only between sites with like neighbours, and to about 0.03 electron. A positive imbalance makes Vzz more positive, but uneven p orbitals, which aren't counted, often outweigh it.", "The isomer shift is against Ir metal, from the density at the nucleus by a straight line that is fitted to the measured shifts of 7 sites. So few sites make the known error itself unsure, and five of them are complex ions, which we calculated in salts of our own choice."]}, "run_times": {"this_property": ["r²SCAN single point with electric field gradients (8 atoms, 3,520 k-points, spin-polarised): 2.6 min on 16 vCPUs (Intel Xeon).", "r²SCAN single point with electric field gradients on a coarser k-mesh as a check (8 atoms, 1,632 k-points, spin-polarised): 81 s on 16 vCPUs (Intel Xeon).", "r²SCAN single point (8 atoms, 792 k-points, spin-polarised): 23 s on 16 vCPUs (AMD EPYC).", "Together these used 70 vCPU-minutes."]}}